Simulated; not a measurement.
{"formula": "InTaO4", "space_group": "Pnc2", "property": "Bader charges", "method": {"name": "r²SCAN, with Bader's analysis of the density", "program": "our DFT code", "known_error": "In our tests on over 100 crystals, our DFT code's and VASP's mean charges of an element differed by 0.01 e in the median, and by about 0.3 e at most, in perchlorates, where our DFT code's match a calculation with all the electrons."}, "notes": ["A Bader charge is not an oxidation state: in a salt it's usually smaller, and in an alloy it also counts how the atoms share the space.", "Our own script averages the atoms' charges, and gives any maximum of the density on a bond between two like atoms of a non-metal or metalloid to those atoms.", "The values leave out spin–orbit coupling.", "The remaining notes are on the crystal's structure and ground state.", "In a wide-gap oxide of Ti, V, Nb, Ta, Mo or W, the gap in r²SCAN is typically 0 to 15% below the measured edge of absorption, by our tests."], "caution": "The crystal's structure or ground state is in some doubt; see the notes after the results.", "structure": {"cell": {"a": 5.237, "b": 4.804, "c": 5.774}, "sites": [["In", "2a", 0, 0, 0], ["Ta", "2b", 0.5, 0, 0.3624], ["O", "4c", 0.1922, 0.2095, 0.2879], ["O", "4c", 0.3483, 0.7409, 0.5689]], "relaxed_in": "r²SCAN", "starting_structure": "a calculated one from the Alexandria database"}, "values": {"mean_charges_e": {"In": 2.04, "Ta": 3.03, "O": -1.27}, "mean_basin_volumes_Å3": {"In": 11.6, "Ta": 9.2, "O": 13.0}}, "ground_state": {"method": "r²SCAN", "program": "our DFT code", "energy_above_hull_meV_per_atom": 30, "magnetic_order": "none"}, "notes_on_the_results": {"notes": ["The remaining notes are on the crystal's structure and ground state.", "The crystal lies 30 meV per atom above another structure of this formula, a measured one (COD 4329321) in space group P2/c."]}, "run_times": {"this_property": ["Our DFT code, r²SCAN single point with Bader charges (12 atoms, 256 k-points): 24 s on 4 vCPUs (AMD EPYC)."]}}